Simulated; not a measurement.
{"formula": "Zr3O3N2", "space_group": "Cmcm", "property": "point defect", "of": {"defect": "C on O's site", "site": ["O", "4c", 0, 0.753, 0.25]}, "method": {"name": "r²SCAN supercell at one k-point, searched from several starting structures in PBEsol, relaxed in VASP, given its energies by single points in our DFT code, corrected for its size, and set against HSE06's band edges", "program": "VASP 6.6.1 for the supercells' structures, with our DFT code for their energies, our DFT code for the band edges and the permittivity, and pydefect 0.10.1 for the correction", "known_error": "Twenty-four acceptors' levels were 0.26 eV from measured ones on average, and mostly too deep; formation energies were 0.5 eV off for Schottky and Frenkel pairs, nearly all in halides, and a like calculation of neutral oxygen vacancies was 0.8 eV off. All those tests but the oxygen vacancies' had VASP's energies for the supercells, and not our DFT code's. The cells weren't relaxed again in our DFT code, which would usually change the energies only slightly. A capture's relaxation and emission peak are more sensitive to that."}, "notes": ["No charge more positive than +4 was calculated, though it may reach one, so a level may be missing, and the formation energy too high. Only the nearest neighbours are listed, so longer bonds may be left out. HSE06 often makes so wide a gap too narrow, by a few tenths of an eV or, in the widest, by over 2 eV, so levels may lie further from one edge or both than is given, and one just inside the true gap may be missed. The edges' error also passes into the formation energies of charged states, and of those with a shallow or localised carrier.", "The remaining notes are on the crystal's structure and ground state.", "The gap in r²SCAN is typically 20 to 30% too narrow, by our tests."], "caution": "Some of these results are doubtful; see the notes after them.", "structure": {"cell": {"a": 4.048, "b": 10.643, "c": 10.646}, "sites": [["Zr", "4c", 0, 0.1909, 0.25], ["Zr", "8f", 0, 0.1434, 0.5577], ["O", "4c", 0, 0.753, 0.25], ["O", "8f", 0, 0.0436, 0.1156], ["N", "8f", 0, 0.2987, 0.0789]], "relaxed_in": "r²SCAN", "starting_structure": "a calculated one from the Materials Project"}, "values": {"host_band_gap_eV": 4.08, "stable_charges": [4, 2, -2], "further_charges_may_be_stable": true, "transition_levels": [{"charges": "+4/+2", "above_valence_band_eV": 1.82, "below_conduction_band_eV": 2.26}, {"charges": "+2/-2", "above_valence_band_eV": 1.9, "below_conduction_band_eV": 2.18}], "formation_energy_with_fermi_level_at_valence_band_top_eV": {"+4": -3.6, "+3": -1.38, "+2": 0.04, "+1": 2.08, "0": 4.53, "-1": 6.1, "-2": 7.63}, "formation_energy_with_fermi_level_in_mid_gap_eV": 3.55, "growth_for_these_energies": {"favours_the_defect": "most", "chemical_potentials_from_elements_at_0_K_eV": {"C": 0.0, "O": -4.21}, "in_equilibrium_with": ["the phases into which the crystal would decompose, in its place", "elemental C", "solid Zr₂ON₂ from the Materials Project", "solid ZrN from our own calculations"]}}, "ground_state": {"method": "r²SCAN", "program": "our DFT code", "energy_above_hull_meV_per_atom": 7, "magnetic_order": "none"}, "notes_on_the_results": {"notes": ["Charges from +4 to −2 were calculated, in a supercell of 80 atoms whose images lie 10.6 Å apart. There, at one mean-value k-point, away from Γ, VASP relaxed 25 defect structures with PBEsol, and then, with r²SCAN, the best at each charge that the defect held. A relaxation stops, often at its first step in the second functional, once it is predicted to gain under 4 meV more in the first or 8 meV in the second, and that gain is counted. One that runs out of steps may have up to 50 meV left. The size correction (after Kumagai and Oba) uses a static permittivity of 13 to 25 by axis. Of two sites it is on the one that is lowest at a charge of −2, by 1.37 eV in PBEsol. Its other charges were started only there, and on another site its levels may differ.", "Aligned by the mean electrostatic potential, HSE06's valence-band top lies 0.53 eV below r²SCAN's, and its conduction-band bottom 0.30 eV above r²SCAN's, whose gap is 3.25 eV with the supercell's settings. Unless it is said below, a deep level stays put while those edges move, so its depth changes by that edge's shift.", "The formation energies and levels are from single points in our DFT code with r²SCAN, at the same k-point, on the structures that VASP relaxed: the perfect cell's and the defect's at charges of +4, +3, +2, +1, 0, −1 and −2, and also as the trapped hole distorts it. The elements' energies are our DFT code's too, as the chemical potentials are. The structures, the spins, the orbitals that decide which states count and the relaxation that follows a capture are VASP's. So are r²SCAN's own gap and band edges above.", "The level (+4/+2) takes more than one electron at once (negative U), and there the charge +3 lies 0.40 eV higher. The level (+2/−2) takes more than one electron at once (negative U), and there the charge +1 lies 0.14 eV higher, 0 lies 0.70 eV higher and −1 lies 0.36 eV higher.", "At a charge of −2, it has 4 Zr at 2.10 to 2.20 Å, where O had 4 Zr at 2.13 to 2.33 Å. At a charge of +2, it has 1 N at 1.32 Å and 2 Zr at 2.21 to 2.32 Å, where O had 4 Zr at 2.13 to 2.33 Å (of which 2 Zr are now 2.53 to 2.66 Å away), and lies 0.5 Å off the site, and one N atom has moved 0.9 Å towards the defect's site. At a charge of +4, it has 2 N at 1.37 Å and 2 Zr at 2.44 to 2.47 Å, where O had 4 Zr at 2.13 to 2.33 Å (of which 2 Zr are now 2.40 to 3.81 Å away), and lies 1.5 Å off the site, and one Zr atom has moved 0.8 Å away from the defect's site.", "These energies put the crystal 7 meV per atom above its competing phases of other formulas, which is within the functional's error, so it is taken as level with them, which narrows the chemical potentials' range or fixes them.", "N₂ and O₂ are taken as no richer than at 1000 K and 1 bar, and all else is at 0 K. With the Fermi level less than 0.90 eV above the valence-band top, or less than 0.26 eV below the conduction-band bottom, its energy is below zero, so it would form until it had pushed the Fermi level back.", "Another form of this crystal is 4 meV per atom lower, so this one may be unstable to a distortion that this supercell can't hold.", "With two or more holes, this defect may have a lower structure than the search found, since the atoms around it can then bond or move in more ways than were tried. So the values that this is likeliest to change aren't given, and the others are for the structures that were found."]}, "run_times": {"this_property": ["Our DFT code, r²SCAN single point, 10 runs: from 5 s (16 atoms, 48 k-points) to 3.1 min (80 atoms, 1 k-point, spin-polarised, charged cell) on 4 vCPUs, summing to 12 min.", "Our DFT code, HSE06 single point with band energies (16 atoms, 24 k-points, bands at 2 k-points): 43 s on 16 vCPUs (Intel Xeon).", "Our DFT code, r²SCAN single point with band energies (16 atoms, 96 k-points, bands at 4 k-points): 10 s on 4 vCPUs (AMD EPYC 9R45).", "Our DFT code, r²SCAN DFPT Γ-point phonons, permittivity and Born charges with their ground state (16 atoms, 48 k-points, further k-points of its own for the field's response): 45 s on 16 vCPUs (AMD EPYC).", "pydefect, finite-size charge corrections, 36 runs: 2 to 5 s each on 4 vCPUs, summing to 1.7 min.", "Our DFT code, r²SCAN single point with band energies (16 atoms, 96 k-points, bands at 15 k-points): 14 s on 4 vCPUs (Intel Xeon).", "Its runs, timed or not, include those on the perfect crystal, and any on an element, but not those behind its hull of competing phases."]}}